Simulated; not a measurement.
{"formula": "Ag2Al2Te3S", "space_group": "C2", "property": "point defect", "of": {"defect": "Mg on Al's site"}, "method": {"name": "HSE06 supercell at one k-point, with the atoms held where r²SCAN+rVV10 left them after a search in PBEsol, and corrected for its size", "program": "VASP 6.6.1, with our DFT code for the band gap and the permittivities, and pydefect 0.10.1 for the correction", "known_error": "Only two deep acceptors' levels were checked, which were 0.06 and 0.13 eV deeper than measured."}, "notes": ["Charges from +1 to −1 were calculated, in a supercell of 48 atoms whose images lie 11.5 Å apart. There, at one mean-value k-point, away from Γ, VASP relaxed eight defect structures with PBEsol, and then, with r²SCAN+rVV10, the best at each charge that the defect held. A relaxation stops, often at its first step in the second functional, once it is predicted to gain under 4 meV more in the first or 8 meV in the second, and that gain is counted. One that runs out of steps may have up to 50 meV left. The size correction (after Kumagai and Oba) uses a static permittivity of 8.9 to 9.5 by axis.", "Only the nearest neighbours are listed, so longer bonds may be left out.", "The remaining notes are on the crystal's structure and ground state.", "r²SCAN+rVV10 puts Cu's and Ag's filled d levels too high, so such a compound's gap is typically 0.6 to 1.1 eV too narrow, and can close."], "caution": "Some of these results are doubtful; see the notes after them.", "values": {"host_band_gap_eV": 2.15, "stable_charges": [0, -1], "transition_levels": [{"charges": "0/-1", "above_valence_band_eV": null, "below_conduction_band_eV": null}]}, "structure": {"cell": {"a": 12.931, "b": 6.252, "c": 6.12, "beta": 116.75}, "sites": [["Ag", "4c", 0.1121, 0, 0.8313], ["Al", "4c", 0.1183, 0.4647, 0.3849], ["Te", "2a", 0, 0.7032, 0], ["Te", "4c", 0.2476, 0.2207, 0.2635], ["S", "2b", 0, 0.2751, 0.5]], "relaxed_in": "r²SCAN+rVV10", "starting_structure": "a calculated one, made by putting other elements into a structure from the Materials Project or the Crystallography Open Database and relaxing it with the learned potential PET-OMat"}, "ground_state": {"method": "r²SCAN+rVV10", "program": "our DFT code", "energy_above_hull_meV_per_atom": 37, "magnetic_order": "none"}, "notes_on_the_results": {"notes": ["VASP then ran HSE06 on three of the defect's structures and on the perfect cell, with the atoms held. Those are the states that were stable in r²SCAN or might become so, and the hybrid hasn't tested any other charge. The valence-band top is the perfect cell's highest level, moved by r²SCAN's step from its k-point to the true top, and the gap of 2.2 eV is HSE06's by our DFT code. These values leave out spin–orbit coupling, which narrows the ground state's gap by 0.09 eV.", "A carrier is widely spread in the hybrid. In so small a cell its exchange with itself and the size correction then make its level too deep, so that isn't settled. In our tests such acceptors came out 0.15 to 0.35 eV deeper than measured.", "As the Fermi level rises through the gap, the defect's charge goes from 0 to −1. (0/−1) isn't settled, and came out 0.20 eV above the valence-band top and 1.96 eV below the conduction-band bottom. No positive state was found to be stable in the gap (though the crossing (+1/0) lies only 0.14 eV inside the valence band).", "Counting from the valence-band top, the study from r²SCAN+rVV10's energies, in the same gap, has (0/−1) at 0.08 eV.", "At a charge of −1, it has 1 S at 2.41 Å and 3 Te at 2.73 Å, where Al had 1 S at 2.28 Å and 3 Te at 2.61 Å. At a charge of 0, with one unpaired electron and 44% of the atoms' spin on four Te, it has 1 S at 2.40 Å and 3 Te at 2.74 to 2.77 Å, where Al had 1 S at 2.28 Å and 3 Te at 2.61 Å.", "At a charge of 0 a carrier has a wide orbital, which in so small a cell gains up to 0.10 eV too much by exchange with itself, so it may be bound that much less.", "At a charge of +1 at least one starting structure didn't settle, or rearranged the whole cell, and is left out."]}, "run_times": {"this_property": ["Our DFT code, r²SCAN single point, 2 runs (8 atoms): 8 s (48 k-points) and 11 s (180 k-points) on 4 vCPUs.", "Our DFT code, r²SCAN single point with band energies, 3 runs (8 atoms): from 8 s (48 k-points, bands at 5 k-points) to 20 s (48 k-points, bands at 106 k-points) on 4 vCPUs, summing to 36 s.", "Our DFT code, HSE06 single point with band energies (8 atoms, 50 k-points, bands at 4 k-points): 2.2 min on 16 vCPUs (AMD EPYC).", "Our DFT code, r²SCAN DFPT Γ-point phonons, permittivity and Born charges with their ground state (8 atoms, 72 k-points, further k-points of its own for the field's response): 76 s on 16 vCPUs (Intel Xeon).", "pydefect, finite-size charge corrections, 10 runs: 2 to 3 s each on 4 vCPUs (AMD EPYC), summing to 21 s.", "Its runs, timed or not, include those on the perfect crystal, and the semilocal search for the defect's structures."]}}